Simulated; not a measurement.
{"formula": "CaAgF6", "space_group": "P-1", "property": "altermagnetism and spin splitting", "method": {"name": "r²SCAN", "program": "dft", "known_error": "Its classing of a given order agreed with a second analysis for all 137 antiferromagnets in our tests, so it is as sure as the calculated order and structure."}, "notes": ["These values belong to the calculated collinear order, which may well not be the real one, and another order would have others.", "The remaining notes are on the crystal's structure and ground state.", "r²SCAN can choose the wrong magnetic order, or give one to a crystal that really has none."], "caution": "The crystal's structure or ground state is in some doubt; see the notes after the results.", "structure": {"cell": {"a": 4.275, "b": 5.257, "c": 5.612, "alpha": 73.69, "beta": 66.84, "gamma": 78.31}, "sites": [["Ag", "1a", 0, 0, 0], ["Ca", "1h", 0.5, 0.5, 0.5], ["F", "2i", 0.0388, 0.7074, 0.3412], ["F", "2i", 0.3391, 0.8194, 0.7379], ["F", "2i", 0.3134, 0.2411, 0.9462]], "relaxed_in": "r²SCAN", "starting_structure": "a calculated one from the Alexandria database"}, "values": {"is_altermagnet": false, "largest_spin_moment_within_a_sphere_μB": 0.35}, "ground_state": {"method": "r²SCAN", "program": "dft", "energy_above_hull_meV_per_atom": 37, "magnetic_order": "antiferromagnetic"}, "notes_on_the_results": {"notes": ["In the calculated order, spins are opposed in all of the Ag–Ag pairs at 4.28 Å and in all at 5.26 Å. The real crystal's pattern can be another.", "It isn't an altermagnet, since a translation takes one spin's atoms to the other's, which makes the two spins' bands the same at every k-point. None of the orders that were searched is one.", "The remaining notes are on the crystal's structure and ground state.", "Without a U, the gap in r²SCAN of a compound with moments on an open d shell can be several times too narrow."]}}